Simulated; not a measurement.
{"formula": "La3Au4Ge4", "space_group": "C2/m", "property": "Bader charges", "method": {"name": "r²SCAN, with Bader's analysis of the density", "program": "our DFT code", "known_error": "In our tests on over 100 crystals, our DFT code's and VASP's mean charges of an element differed by 0.01 e in the median, and by about 0.3 e at most, in perchlorates, where our DFT code's match a calculation with all the electrons."}, "notes": ["Sites are numbered by element in the order of the structure's list, and are given only where an element's atoms differ by 0.05 e or more.", "A Bader charge is not an oxidation state: in a salt it's usually smaller, and in an alloy it also counts how the atoms share the space.", "Our own script averages the atoms' charges, and gives any maximum of the density on a bond between two like atoms of a non-metal or metalloid to those atoms.", "Electrons between the atoms, as in an electride, count as an atom's unless the density has a maximum there.", "The values leave out spin–orbit coupling."], "values": {"mean_charges_e": {"La": 1.63, "Au": -0.93, "Ge": -0.29}, "charges_of_unlike_sites_e": {"Au1": -1.15, "Au2": -0.71, "Ge1": -0.06, "Ge2": -0.53}, "mean_basin_volumes_Å3": {"La": 22.6, "Au": 24.8, "Ge": 20.6}}, "structure": {"cell": {"a": 26.134, "b": 4.43, "c": 4.367, "beta": 99.57}, "sites": [["La", "2a", 0, 0, 0], ["La", "4i", 0.3499, 0, 0.8514], ["Au", "4i", 0.0947, 0, 0.6009], ["Au", "4i", 0.2509, 0, 0.2484], ["Ge", "4i", 0.1924, 0, 0.6901], ["Ge", "4i", 0.4515, 0, 0.4728]], "relaxed_in": "r²SCAN", "starting_structure": "a calculated one from the Alexandria database"}, "ground_state": {"method": "r²SCAN", "program": "our DFT code", "energy_above_hull_meV_per_atom": 0, "magnetic_order": "none"}, "run_times": {"this_property": ["Our DFT code, r²SCAN single point with Bader charges (11 atoms, 400 k-points): 30 s on 16 vCPUs (Intel Xeon)."]}}